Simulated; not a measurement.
{"formula": "Zr2NbFe5B2", "space_group": "P4/mbm", "property": "plasma frequency and Fermi velocity", "method": {"name": "r²SCAN", "program": "The DFT code and BoltzTraP2 26.3.1", "known_error": "In our tests on 28 metals, its plasma frequencies missed the measured ones by 13% in the median and were mostly too high, most of all in the magnets Fe and FeSn, at 1.7 and 2.6 times the measured."}, "notes": ["BoltzTraP2 interpolated the bands from 250 irreducible k-points. The sums over the Fermi surface are at 300 K, without spin–orbit coupling. The plasma frequency is Drude's, unscreened. All electrons are taken to have one mean free path λ, which isn't calculated. Correlations that make electrons heavier are left out.", "The remaining notes are on the crystal's structure and ground state.", "r²SCAN puts the magnetic metals Cr, Fe and Co too low in energy beside many of their compounds, so one that has been made can seem unstable, most of all where that element is among its competing phases."], "structure": {"cell": {"a": 8.92, "c": 2.977}, "sites": [["Zr", "4g", 0.1747, 0.6747, 0], ["Nb", "2a", 0, 0, 0], ["Fe", "2c", 0, 0.5, 0.5], ["Fe", "8j", 0.0695, 0.2221, 0.5], ["B", "4g", 0.3806, 0.8806, 0]], "relaxed_in": "r²SCAN", "starting_structure": "a guess, made by putting other elements into a known structure and scaling its cell"}, "values": {"plasma_frequency_eV": 2.56, "rms_fermi_velocity_1e5_m_per_s": 2.9, "resistivity_times_mean_free_path_1e-16_ohm_m2": 23.9}, "ground_state": {"method": "r²SCAN", "program": "dft", "energy_above_hull_meV_per_atom": 217, "magnetic_order": "none"}, "notes_on_the_results": {"notes": ["On their own k-mesh, these sums have 0.35 states per eV and atom at the Fermi level.", "The resistivity times λ is 25.2 × 10⁻¹⁶ Ω m² in the ab plane and 21.7 along c, with a harmonic mean of 23.9."]}, "run_times": {"this_property": ["r²SCAN single point with band energies, 5 runs (20 atoms, 224 k-points): from 7 s (bands at 50 k-points) to 61 s (bands at 320 k-points) on 16 vCPUs (Intel Xeon), summing to 3.0 min.", "BoltzTraP2, band interpolation and Boltzmann transport, 3 runs (20 atoms): from 3 s (10 bands, 50 irreducible k-points) to 3 s (11 bands, 250 irreducible k-points) on 4 vCPUs (AMD EPYC), summing to 9 s.", "Together these used 49 vCPU-minutes."]}}